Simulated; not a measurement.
{"formula": "NaLa2(CO3)3F", "space_group": "P-6m2", "property": "Bader charges", "method": {"name": "r²SCAN, with Bader's analysis of the density", "program": "our DFT code", "known_error": "In our tests on over 100 crystals, our DFT code's and VASP's mean charges of an element differed by 0.01 e in the median, and by about 0.3 e at most, in perchlorates, where our DFT code's match a calculation with all the electrons."}, "notes": ["A Bader charge is not an oxidation state: in a salt it's usually smaller, and in an alloy it also counts how the atoms share the space.", "Our own script averages the atoms' charges, and gives any maximum of the density on a bond between two like atoms of a non-metal or metalloid to those atoms.", "The remaining notes are on the crystal's structure and ground state.", "The gap in r²SCAN is typically 20 to 30% too narrow, by our tests."], "values": {"mean_charges_e": {"Na": 0.9, "La": 2.31, "C": 2.37, "O": -1.31, "F": -0.81}, "mean_basin_volumes_Å3": {"Na": 8.0, "La": 17.4, "C": 3.2, "O": 14.1, "F": 14.8}}, "structure": {"cell": {"a": 5.099, "c": 8.657}, "sites": [["Na", "1a", 0, 0, 0], ["La", "2h", "1/3", "2/3", 0.2749], ["C", "1b", 0, 0, 0.5], ["C", "2i", "2/3", "1/3", 0.1938], ["O", "3k", 0.1456, 0.8544, 0.5], ["O", "6n", 0.8119, 0.1881, 0.1964], ["F", "1c", "1/3", "2/3", 0]], "relaxed_in": "r²SCAN", "starting_structure": "a calculated one from the Open Quantum Materials Database"}, "ground_state": {"method": "r²SCAN", "program": "our DFT code", "energy_above_hull_meV_per_atom": 0, "magnetic_order": "none"}, "run_times": {"this_property": ["Our DFT code, r²SCAN single point with Bader charges (16 atoms, 320 k-points): 17 s on 4 vCPUs (AMD EPYC)."]}}